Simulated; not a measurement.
{"formula": "K2TiCl6", "space_group": "Fm-3m", "property": "orbital make-up of the electronic states", "method": {"name": "r²SCAN+rVV10, with Löwdin's projections of the states", "program": "our DFT code", "known_error": "In our tests on 61 crystals, our DFT code and VASP agreed within 0.05 eV on a centre and 1 point on a share nine times in ten, but another choice of orbitals often changes a share by 10 to 60% of itself, and typically moves a centre by 0.1 eV, or by 0.3 for an early metal's d and 0.7 for a metal's p."}, "notes": ["Our DFT code projects the states on free atoms' orbitals, made orthogonal by Löwdin's method, and our own script averages over energy, so counts and shares are approximate.", "A shell's centre is the mean energy of the middle 80% of its filled states, over all its element's atoms, and its marks are the means around their 10% and 90% points. Its count includes its share of the bonds, so a formally empty shell has one too.", "Energies are from the valence-band top, and states are counted down to −17 eV. A shell may have gaps between its marks, so its centre is a mean and needn't be a level. Weight in a distant band can pull a mark far out, and the centre too.", "The shares of the highest filled and the lowest empty state are means over any states that are degenerate with them. Those within 0.3 eV can differ, since a flatter band nearby can outweigh that state.", "The rest of the states lies in shells that aren't named, such as most elements' outer s, or in no orbital, as between the atoms. Most metals' empty p shells aren't projected on, so their neighbours' counts and shares take in part of that weight.", "The remaining notes are on the crystal's structure and ground state.", "The gap of a halide in r²SCAN+rVV10 is typically 25 to 35% too narrow, by our tests."], "structure": {"cell": {"a": 9.684}, "sites": [["K", "8c", 0.25, 0.25, 0.25], ["Ti", "4a", 0, 0, 0], ["Cl", "24e", 0.2417, 0, 0]], "relaxed_in": "r²SCAN+rVV10", "starting_structure": "a measured one from the Crystallography Open Database"}, "values": {"filled_shells": {"K 3p": {"electrons_per_atom": 6.0, "centre_eV": -11.61, "lower_mark_eV": -11.6, "upper_mark_eV": -11.6}, "Ti 3d": {"electrons_per_atom": 2.4, "centre_eV": null, "lower_mark_eV": null, "upper_mark_eV": -2.0}, "Cl 3p": {"electrons_per_atom": 5.5, "centre_eV": -1.61, "lower_mark_eV": -3.0, "upper_mark_eV": -0.4}}, "shares_within_0.3_eV_of_the_valence_band_top_percent": {"Cl 3p": 100}, "shares_within_0.3_eV_of_the_conduction_band_bottom_percent": {"Ti 3d": 82, "Cl 3p": 16, "the rest": 3}, "shares_of_the_highest_filled_state_percent": {"Cl 3p": 100}, "shares_of_the_lowest_empty_state_percent": {"Ti 3d": 85, "Cl 3p": 11, "the rest": 5}}, "ground_state": {"method": "r²SCAN+rVV10", "program": "our DFT code", "energy_above_hull_meV_per_atom": 0, "magnetic_order": "none"}, "notes_on_the_results": {"notes": ["Part of Ti 3d lies far down, among the s bands, which pull its lower mark down to −8.2 eV, and can pull its centre too, which comes out at −2.63 eV, so neither is given as a value.", "The highest energy at which K 3p holds most of the states is −11.55 eV, and the next band begins 7.60 eV above that."]}, "run_times": {"this_property": ["Our DFT code, r²SCAN+rVV10 single point with density of states (9 atoms, 5×5×5 k-mesh, 10×10×10 k-mesh for the density of states): 9 s on 16 vCPUs (AMD EPYC)."]}}